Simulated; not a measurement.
{"formula": "Ba2Hf3O8", "space_group": "C2/m", "property": "point defect", "of": {"defect": "Cl on O's site", "site": ["O", "4i", 0.3995, 0, 0.5268]}, "method": {"name": "HSE06 supercell at one k-point, with the atoms held where r²SCAN left them after a search in PBEsol, and corrected for its size", "program": "VASP 6.6.1, with our DFT code for the band gap and the permittivities, and pydefect 0.10.1 for the correction"}, "notes": ["Charges from +1 to −1 were calculated, in a supercell of 65 atoms whose images lie 10.2 Å apart. There, at one mean-value k-point, away from Γ, VASP relaxed twelve defect structures with PBEsol, and then, with r²SCAN, the best at each charge that the defect held. A relaxation stops, often at its first step in the second functional, once it is predicted to gain under 4 meV more in the first or 8 meV in the second, and that gain is counted. One that runs out of steps may have up to 50 meV left. The size correction (after Kumagai and Oba) uses a static permittivity of 11.3 to 19.7 by axis. Of three sites it is on the one that is lowest at a charge of +1, by 0.40 and 0.54 eV in PBEsol. Its other charges were started only there, and on another site its levels may differ.", "Only the nearest neighbours are listed, so longer bonds may be left out.", "The remaining notes are on the crystal's structure and ground state.", "The gap in r²SCAN is typically 20 to 30% too narrow, by our tests."], "caution": "Some of these results are doubtful; see the notes after them.", "values": {"host_band_gap_eV": 5.7, "stable_charges": [1, 0], "further_charges_may_be_stable": true, "transition_levels": [{"charges": "+1/0", "above_valence_band_eV": null, "below_conduction_band_eV": null}]}, "structure": {"cell": {"a": 12.556, "b": 6.561, "c": 5.521, "beta": 110.33}, "sites": [["Ba", "4i", 0.2811, 0, 0.8343], ["Hf", "2a", 0, 0, 0], ["Hf", "4h", 0, 0.2616, 0.5], ["O", "4i", 0.0907, 0, 0.402], ["O", "4i", 0.3995, 0, 0.5268], ["O", "8j", 0.0947, 0.2153, 0.8855]], "relaxed_in": "r²SCAN", "starting_structure": "a calculated one from the Alexandria database"}, "ground_state": {"method": "r²SCAN", "program": "our DFT code", "energy_above_hull_meV_per_atom": 104, "magnetic_order": "none"}, "notes_on_the_results": {"notes": ["VASP then ran HSE06 on two of the defect's structures and on the perfect cell, with the atoms held. Those are the states that were stable in r²SCAN or might become so, and the hybrid hasn't tested any other charge. The valence-band top is the perfect cell's highest level, moved by r²SCAN's step from its k-point to the true top, and the gap of 5.7 eV is HSE06's by our DFT code. These values leave out spin–orbit coupling, which hardly changes the ground state's gap.", "As the Fermi level rises through the gap, the defect's charge goes from +1 to 0. (+1/0) isn't settled: at a charge of 0, the study in r²SCAN, with self-interaction taken out, traps its electron, and the hybrid binds it less than that study does, and by under 0.6 eV if at all, on a structure from that study. It isn't known whether the defect can turn negative.", "Counting from the valence-band top, the study from r²SCAN's energies, in the same gap, has (+1/0) at 4.90 eV. That study's energy at a charge of 0 isn't plain r²SCAN's, whose self-interaction tends to spread a carrier. The trapped electron's energy is taken from its orbital, as calculated in the same structure without that carrier.", "At a charge of +1, it has 2 Hf at 2.65 Å, 2 Ba at 2.94 to 3.29 Å and 4 O at 2.98 to 3.13 Å, where O had 2 Hf at 2.05 Å, 1 Ba at 2.62 Å and 3 O at 2.64 to 2.96 Å, and lies 0.7 Å off the site.", "With self-interaction taken out, the study in r²SCAN traps an electron 0.80 eV from the conduction-band bottom, at a charge of 0. Methods can differ by half an eV or more on such a carrier, even on one structure.", "At a charge of −1 the extra electrons spread widely from each of the search's usual starting structures that settled in PBEsol, whose conduction band lies too low. So three distorted starting structures were relaxed again at a k-point where that band lies 0.17 eV higher. The lowest structure that kept those electrons localised was relaxed in r²SCAN at the usual k-point, and kept them there too.", "These further numbers aren't settled. A state at a charge of 0 isn't counted, since a carrier is bound less than in r²SCAN with its self-interaction taken out. If it is counted, then by HSE06's own states, at +1 and 0, (+1/0) lies 0.36 eV below the conduction-band bottom.", "No starting structure put a second electron into the first one's distortion, so a state with two may lie lower than any here, which would deepen its level or add one.", "HSE06 often makes so wide a gap too narrow, by a few tenths of an eV or, in the widest, by over 2 eV, so levels may lie further from one edge or both than is given, and one just inside the true gap may be missed."], "on_the_method": {"known_error": "Twenty donors' levels were 0.13 eV from measured ones on average, but the eight deeper than 0.1 eV were 0.3 off and the worst 1.2."}}, "run_times": {"this_property": ["Our DFT code, r²SCAN single point (13 atoms, 48 k-points): 9 s on 4 vCPUs (Intel Xeon Platinum 8375C).", "Our DFT code, HSE06 single point with band energies (13 atoms, 30 k-points, bands at 5 k-points): 1.7 min on 16 vCPUs (Intel Xeon).", "Our DFT code, r²SCAN single point with band energies (13 atoms, 100 k-points, bands at 4 k-points): 18 s on 4 vCPUs (Intel Xeon).", "Our DFT code, r²SCAN DFPT Γ-point phonons, permittivity and Born charges with their ground state (13 atoms, 48 k-points, further k-points of its own for the field's response): 4 s on one H100 GPU.", "pydefect, finite-size charge corrections, 16 runs: 2 to 3 s each on 4 vCPUs (Intel Xeon), summing to 35 s.", "Its runs, timed or not, include those on the perfect crystal, and the semilocal search for the defect's structures."]}}